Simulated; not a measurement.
{"formula": "La7Ir2Sn2", "space_group": "Imm2", "property": "orbital make-up of the electronic states", "method": {"name": "r²SCAN, with Löwdin's projections of the states", "program": "our DFT code", "known_error": "In our tests on 61 crystals, our DFT code and VASP agreed within 0.05 eV on a centre and 1 point on a share nine times in ten, but another choice of orbitals often changes a share by 10 to 60% of itself, and typically moves a centre by 0.1 eV, or by 0.3 for an early metal's d and 0.7 for a metal's p."}, "notes": ["Our DFT code projects the states on free atoms' orbitals, made orthogonal by Löwdin's method, and our own script averages over energy, so counts and shares are approximate.", "A shell's centre is the mean energy of the middle 80% of its filled states, over all its element's atoms, and its marks are the means around their 10% and 90% points. Its count includes its share of the bonds, so a formally empty shell has one too.", "Energies are from the Fermi level, and states are counted down to −12 eV, or −17 for La 5d, Sn 5s and Sn 5p. A shell may have gaps between its marks, so its centre is a mean and needn't be a level. Weight in a distant band can pull a mark far out, and the centre too.", "Densities of states are of both spins, and are converged to about 5%, except beside narrow peaks and in dips. Those at the Fermi level are averaged over about 0.1 eV, so beside a steep edge they take in its tail.", "The rest of the states lies in shells that aren't named, such as most elements' outer s, or in no orbital, as between the atoms. Most metals' empty p shells aren't projected on, so their neighbours' counts and shares take in part of that weight.", "The d shell of La is wide enough to take in part of the neighbours' states, so its weight in the filled states and at the Fermi level can be too high.", "The f shell of La is empty in the free atom, so its count is mixed in from other states, and its weight in the filled states and at the Fermi level depends much on the projection.", "These states are calculated without spin–orbit coupling, which would split Ir 5d and Sn 5p."], "caution": "The crystal's structure or ground state is in some doubt; see the notes after the results.", "structure": {"cell": {"a": 4.521, "b": 15.117, "c": 10.04}, "sites": [["La", "2a", 0, 0, 0], ["La", "4d", 0, 0.1013, 0.4101], ["La", "4d", 0, 0.33, 0.6504], ["La", "4d", 0, 0.3775, 0.2222], ["Ir", "2a", 0, 0, 0.6719], ["Ir", "2b", 0, 0.5, 0.7253], ["Sn", "4d", 0, 0.2286, 0.9377]], "relaxed_in": "r²SCAN", "starting_structure": "a calculated one from the Alexandria database"}, "values": {"filled_shells": {"La 5d": {"electrons_per_atom": 2.1, "centre_eV": -1.83, "lower_mark_eV": -4.1, "upper_mark_eV": -0.2}, "La 4f": {"electrons_per_atom": 0.2, "centre_eV": -1.69, "lower_mark_eV": -3.2, "upper_mark_eV": -0.2}, "Ir 5d": {"electrons_per_atom": 8.0, "centre_eV": -2.68, "lower_mark_eV": -3.1, "upper_mark_eV": -1.9}, "Sn 5s": {"electrons_per_atom": 1.3, "centre_eV": -7.02, "lower_mark_eV": -7.3, "upper_mark_eV": -6.3}, "Sn 5p": {"electrons_per_atom": 3.0, "centre_eV": -1.62, "lower_mark_eV": -2.8, "upper_mark_eV": -0.7}}, "states_at_the_fermi_level_per_eV_per_atom": 0.95, "mean_states_per_eV_per_atom_in_ranges_from_the_fermi_level": {"−1.5 to 0 eV": 0.74, "−0.3 to 0 eV": 0.93, "0 to 0.3 eV": 0.94, "0 to 1.5 eV": 1.18}, "shares_at_the_fermi_level_percent": {"La 5d": 71, "La 4f": 7, "Ir 5d": 5, "Sn 5p": 5, "the rest": 12}, "states_at_the_fermi_level_per_eV_per_atom_of_its_element": {"La 5d": 1.06, "La 4f": 0.098, "Ir 5d": 0.26, "Sn 5s": 0.015, "Sn 5p": 0.24}}, "ground_state": {"method": "r²SCAN", "program": "our DFT code", "energy_above_hull_meV_per_atom": 96, "magnetic_order": "ferromagnetic"}, "notes_on_the_results": {"notes": ["Within 1.5 eV of the Fermi level the density of states, per eV and atom and averaged over about 0.1 eV, is highest (1.92) at the upper end of that range. Within 1.5 eV of the Fermi level it is lowest (0.49) at −0.90 eV.", "The remaining notes are on the crystal's structure and ground state.", "DFT often gives a metal weak moments that the real one lacks, so this one's may not be real."]}, "run_times": {"this_property": ["Our DFT code, r²SCAN single point with density of states (11 atoms, 9×9×9 k-mesh, 16×16×16 k-mesh for the density of states, spin-polarised): 34 min on 16 vCPUs (Intel Xeon)."]}}